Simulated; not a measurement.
{"layers_of": "NO", "formula": "NO", "series": "Only the coverage changes.", "face": "RuAl(100)", "about": "Part of a network of reactions for the thermal atomic layer deposition of RuAl on itself. The slab was cut from the crystal at rev-vdW-DF2's lattice (a = 2.993 Å), and is 8.8 Å thick, with its lowest 57% of atoms held and Al outermost. In rev-vdW-DF2 it had the lowest surface energy of 8 endings of 5 low-index faces that aren't polar, each in its smallest cell, at chemical potentials midway between those of the film's equilibria with its two neighbouring solids. In rev-vdW-DF2's tests of this slab with Cl, CO and an adatom, a finer k-mesh than the energies' moved an energy of adsorption by up to 0.02 eV (0.9%), a wider cell (where the site was the same) by 0.02 eV (0.9%), and more held layers by 0.02 eV (1.2%), where the percentages are of those energies' mean size.", "method": "Plane-wave PAW DFT in our DFT code. rev-vdW-DF2 made the structures and vibrations, from starts that learned potentials proposed, and r²SCAN+rVV10, optB88-vdW and RPBE are single points on those structures. optB88-vdW is close kin to rev-vdW-DF2, so their agreement shows little. RPBE has no dispersion, so it binds large fragments too weakly, to the slab and to each other. A star marks what is adsorbed. Energies are electronic, with no zero-point energy unless they say so. PET-MAD ran with D3 dispersion. The slab is Al48Ru36, with its lowest 48 atoms held, in a cell of 1.07 nm² by 25 Å, with a dipole correction. Its k-mesh is 2×2 shifted for structures and 3×3 for energies, which are extrapolated from a Gaussian smearing of 0.2 eV. Each energy had a search for lower electronic states. rev-vdW-DF2's also tested for a magnet, and the other methods have spin only where it found one. Each layer is the lowest that was found with every copy whole and touching the slab, and with no atom of the slab over about 1.8 Å from its site. It has to repeat with the cell, so an order that doesn't fit is missed. Copies may not come within bonding distance, of about 1.25 single bonds, except by metal, Si or B atoms, or as bare P. Nothing here tests a layer against breaking up, or against a compound of the film.", "known_errors": ["Against 9 binding energies of H, O and small molecules on Ru, Rh and Ir, derived from measurements, the mean absolute error was 0.33 eV (29% of the mean size) in rev-vdW-DF2, 0.49 (43%) in r²SCAN+rVV10, 0.33 (29%) in optB88-vdW and 0.29 (25%) in RPBE. In rev-vdW-DF2, all of them were too strong. RPBE's error is mostly that of NH₃ and two alkanes, which it binds too weakly or not at all. In rev-vdW-DF2, 7 differences between them of over 0.2 eV (0.61 on average) were 25% off, and 100% had the right sign. So rev-vdW-DF2 missed our pass mark (0.2 eV and 25%, with differences under 50% off and 85% right in sign). Trends between faces are barely tested. No measured case had a halogen, a precursor or a large ligand, or was on Mo or a compound.", "Against the 7 densest layers seen in vacuum on Ru and Rh, the mean absolute error was 0.10 of a layer (17% of the mean size) in rev-vdW-DF2, 0.14 (23%) in r²SCAN+rVV10, 0.10 (17%) in optB88-vdW and 0.08 (14%) in RPBE. Ours end where one more molecule binds by under 30 kT, partly at assumed temperatures, and Cl's and Br's were 56% and 31% too dense in rev-vdW-DF2, though slow sticking may limit the measured ones. Against 2 measured falls of binding with coverage on Ru, the mean absolute error was 0.18 eV (41% of the mean size) in rev-vdW-DF2, 0.15 (34%) in r²SCAN+rVV10, 0.18 (40%) in optB88-vdW and 0.07 (16%) in RPBE. So rev-vdW-DF2 met our pass mark (20% in the layers, and 0.2 eV and 50% in the falls). No measured case was of a large ligand, or on Mo or a compound.", "For 42 random fragments and faces, a search twice as long from another seed differed by 0.010 eV a copy on average over 216 counts (4% of their mean change with coverage), and 0.24 at worst, where no atom of the slab had moved by over 0.8 Å. Where one had, it was 0.037 eV a copy on average over 69 counts (11% of their mean change with coverage), and 0.23 at worst.", "In 54 random cases with no spin in the narrower cells, VASP's r²SCAN+rVV10 gave the changes in a copy's mean energy with coverage within 0.011 eV of this program's on average (2.4% of their mean size), and 0.05 eV at worst."], "search": "At each count the learned potential PET-MAD began 64 to 128 relaxations, of ordered and random arrangements and of changes to the lowest. Another learned potential also ranked the lowest, with short anneals. DFT relaxed up to 4 of each count, and a lower one may exist.", "reaction": "NO(g) → NO*", "how_to_read": "A further copy's energy is the mean for those added since the row before. Structures have z from the clean slab's highest atom. Only the last listed copy vibrates, with everything else still, and it needn't be a typical one.", "clean_face_in_rev-vdW-DF2": {"sides_Å": [[10.79, 0.0], [-4.15, 9.96]], "repeats_of_its_smallest_cell": 12, "work_function_eV": 3.36, "highest_atoms_Å": "Ru 2.91 7.06 -1.26; Ru 5.40 5.40 -1.26; Ru 7.89 3.74 -1.26; Ru -1.25 6.23 -1.26; Ru 1.25 4.57 -1.26; Ru 3.74 2.91 -1.26; Ru 6.23 1.25 -1.26; Ru 4.57 9.55 -1.26; Ru -0.42 2.08 -1.26; Ru 2.08 0.42 -1.26; Ru 0.42 8.72 -1.26; Ru 7.06 7.89 -1.26; Al 2.49 9.13 0.00; Al 4.98 7.47 0.00; Al 7.47 5.81 0.00; Al -1.66 8.30 0.00; Al 0.83 6.64 0.00; Al 3.32 4.98 0.00; Al 5.81 3.32 0.00; Al 8.30 1.66 0.00; Al -0.83 4.15 0.00; Al 1.66 2.49 0.00; Al 4.15 0.83 0.00; Al 0.00 0.00 0.00"}, "layers": [{"copies": 1, "per_nm²": 0.9, "each_further_copy_eV": {"rev-vdW-DF2": -3.3, "r²SCAN+rVV10": -3.19, "optB88-vdW": -3.39, "RPBE": -2.51, "range": "0.88 eV, 28% of their mean size (0.20 eV without RPBE)", "signs": "agree"}, "in_rev-vdW-DF2": {"copies_by_their_bonds": {"N to 2 Al and 1 Ru; O to 2 Al": 1}, "bonds_to_the_slab_Å": {"N–Al": "1.91", "N–Ru": "2.31", "O–Al": "1.95"}, "mean_bader_charge_e": -2.38, "work_function_eV": 3.77, "largest_move_of_a_slab_atom_Å": 0.17, "the_last_copy's_wavenumbers_cm-1": "268 324 334 392 563 627", "structure_Å": "N -2.38 -0.88 0.83; O -1.56 0.35 1.36"}}, {"copies": 2, "per_nm²": 1.9, "each_further_copy_eV": {"rev-vdW-DF2": -3.36, "r²SCAN+rVV10": -3.26, "optB88-vdW": -3.46, "RPBE": -2.56, "range": "0.90 eV, 28% of their mean size (0.20 eV without RPBE)", "signs": "agree"}, "mean_of_all_copies_eV": {"rev-vdW-DF2": -3.33, "r²SCAN+rVV10": -3.22, "optB88-vdW": -3.43, "RPBE": -2.53}, "in_rev-vdW-DF2": {"copies_by_their_bonds": {"N to 2 Al and 1 Ru; O to 2 Al": 2}, "bonds_to_the_slab_Å": {"N–Al": "1.91", "N–Ru": "2.29", "O–Al": "1.95"}, "to_the_nearest_other_copy_Å": "5.98", "mean_bader_charge_e": -2.39, "work_function_eV": 4.17, "largest_move_of_a_slab_atom_Å": 0.16, "the_last_copy's_wavenumbers_cm-1": "265 335 339 390 552 634", "structure_Å": "N -1.71 6.54 0.82; O -0.48 5.72 1.36; N 5.76 1.56 0.82; O 6.99 0.73 1.36"}}, {"copies": 4, "per_nm²": 3.7, "each_further_copy_eV": {"rev-vdW-DF2": -3.1, "r²SCAN+rVV10": -3.01, "optB88-vdW": -3.22, "RPBE": -2.25, "range": "0.97 eV, 34% of their mean size (0.21 eV without RPBE)", "signs": "agree"}, "mean_of_all_copies_eV": {"rev-vdW-DF2": -3.21, "r²SCAN+rVV10": -3.12, "optB88-vdW": -3.32, "RPBE": -2.39}, "in_rev-vdW-DF2": {"copies_by_their_bonds": {"N to 3 Al and 1 Ru; O to 2 Al": 4}, "bonds_to_the_slab_Å": {"N–Al": "1.91 to 2.45", "N–Ru": "2.22", "O–Al": "1.92 to 1.93"}, "to_the_nearest_other_copy_Å": "3.11", "mean_bader_charge_e": -2.4, "work_function_eV": 4.83, "largest_move_of_a_slab_atom_Å": 0.32, "the_last_copy's_wavenumbers_cm-1": "249 362 377 386 514 636", "structure_Å": "N 1.51 5.03 0.78; O 0.82 3.73 1.40; N 4.83 10.02 0.78; O 4.14 8.72 1.40; N 5.96 0.78 0.78; O 6.65 2.08 1.40; N -1.51 5.76 0.78; O -0.82 7.05 1.40"}}, {"copies": 8, "per_nm²": 7.4, "each_further_copy_eV": {"rev-vdW-DF2": -2.86, "r²SCAN+rVV10": -2.86, "optB88-vdW": -3.0, "RPBE": -1.93, "range": "1.07 eV, 40% of their mean size (0.14 eV without RPBE)", "signs": "agree"}, "mean_of_all_copies_eV": {"rev-vdW-DF2": -3.04, "r²SCAN+rVV10": -2.99, "optB88-vdW": -3.16, "RPBE": -2.16}, "in_rev-vdW-DF2": {"copies_by_their_bonds": {"N to 2 Al and 1 Ru; O to 2 Al": 4, "N to 4 Al and 1 Ru; O to 2 Al": 4}, "bonds_to_the_slab_Å": {"N–Al": "1.88 to 2.40", "N–Ru": "2.10 to 2.15", "O–Al": "1.89 to 1.91"}, "to_the_nearest_other_copy_Å": "2.65 to 3.07", "mean_bader_charge_e": -2.33, "work_function_eV": 5.58, "largest_move_of_a_slab_atom_Å": 0.6, "the_last_copy_is_bonded": "N to 2 Al and 1 Ru; O to 2 Al", "the_last_copy's_wavenumbers_cm-1": "300 378 449 466 568 686", "structure_Å": "N 0.12 8.27 0.76; O 0.87 9.40 1.58; N 8.18 4.18 0.76; O 7.43 3.05 1.58; N -0.66 1.76 0.73; O 0.09 2.90 1.47; N 3.10 7.40 0.73; O 2.33 6.27 1.47; N 5.20 5.05 0.73; O 5.97 6.18 1.47; N 2.32 0.73 0.73; O 1.57 -0.41 1.47; N 3.31 3.19 0.75; O 4.42 2.45 1.59; N 4.99 9.27 0.75; O 3.88 10.00 1.59"}}, {"copies": 9, "per_nm²": 8.4, "each_further_copy_eV": {"rev-vdW-DF2": -2.68, "r²SCAN+rVV10": -2.7, "optB88-vdW": -2.84, "RPBE": -1.67, "range": "1.17 eV, 47% of their mean size (0.16 eV without RPBE)", "signs": "agree"}, "mean_of_all_copies_eV": {"rev-vdW-DF2": -3.0, "r²SCAN+rVV10": -2.96, "optB88-vdW": -3.12, "RPBE": -2.11}, "in_rev-vdW-DF2": {"copies_by_their_bonds": {"N to 4 Al and 1 Ru; O to 2 Al": 9}, "bonds_to_the_slab_Å": {"N–Al": "1.89 to 2.50", "N–Ru": "2.08 to 2.12", "O–Al": "1.87 to 1.89"}, "to_the_nearest_other_copy_Å": "2.64", "mean_bader_charge_e": -2.33, "work_function_eV": 5.74, "largest_move_of_a_slab_atom_Å": 0.59, "the_last_copy's_wavenumbers_cm-1": "301 391 429 472 561 658", "structure_Å": "N -0.83 5.95 0.76; O -1.95 6.69 1.60; N 4.98 9.27 0.76; O 3.86 10.01 1.60; N 4.15 2.63 0.75; O 3.03 3.37 1.60; N 8.07 4.10 0.71; O 7.34 3.01 1.55; N 5.13 5.08 0.71; O 5.86 6.18 1.55; N -0.68 1.76 0.71; O 0.05 2.86 1.55; N 2.26 0.78 0.71; O 1.53 -0.31 1.55; N 3.09 7.42 0.71; O 2.36 6.33 1.55; N 0.15 8.40 0.71; O 0.88 9.50 1.55"}}, {"copies": 10, "per_nm²": 9.3, "mean_of_all_copies_eV": {"rev-vdW-DF2": -2.92, "r²SCAN+rVV10": -2.91, "optB88-vdW": -3.04, "RPBE": -1.97}, "in_rev-vdW-DF2": {"copies_by_their_bonds": {"N to 4 Al and 1 Ru; O to 2 Al": 5, "N to 2 Al and 1 Ru; O to 2 Al": 4, "N to 3 Al and 1 Ru; O to 2 Al": 1}, "bonds_to_the_slab_Å": {"N–Al": "1.86 to 2.50", "N–Ru": "2.03 to 2.13", "O–Al": "1.84 to 1.92"}, "to_the_nearest_other_copy_Å": "2.53 to 2.81", "mean_bader_charge_e": -2.28, "work_function_eV": 5.52, "largest_move_of_a_slab_atom_Å": 1.02, "the_last_copy_is_bonded": "N to 4 Al and 1 Ru; O to 2 Al", "the_last_copy's_wavenumbers_cm-1": "343 399 473 475 659 738", "structure_Å": "N -0.08 2.34 0.70; O -0.84 1.28 1.54; N 2.86 6.63 0.73; O 3.58 7.71 1.56; N 5.59 5.73 0.74; O 4.82 4.70 1.58; N 1.78 0.15 0.70; O 2.52 1.17 1.57; N 0.03 9.09 0.68; O 1.10 8.41 1.45; N 8.26 3.31 0.63; O 7.22 3.90 1.50; N 6.61 0.92 0.79; O 5.50 1.68 1.62; N 6.59 8.19 0.70; O 7.60 7.51 1.61; N -0.92 6.61 0.72; O -1.54 5.53 1.57; N 0.95 4.80 0.75; O 2.00 4.05 1.55"}}, {"copies": 11, "per_nm²": 10.2, "mean_of_all_copies_eV": {"rev-vdW-DF2": -2.73, "r²SCAN+rVV10": -2.73, "optB88-vdW": -2.85, "RPBE": -1.82}, "in_rev-vdW-DF2": {"copies_by_their_bonds": {"N to 4 Al and 1 Ru; O to 2 Al": 5, "N to 2 Al and 1 Ru; O to 2 Al": 5, "N to 1 Al": 1}, "bonds_to_the_slab_Å": {"N–Al": "1.85 to 2.49", "N–Ru": "2.03 to 2.12", "O–Al": "1.83 to 1.92"}, "to_the_nearest_other_copy_Å": "2.53 to 2.87", "mean_bader_charge_e": -2.09, "work_function_eV": 5.52, "moment_of_the_cell_μB": 1.21, "largest_move_of_a_slab_atom_Å": 1.25, "the_last_copy_is_bonded": "N to 2 Al and 1 Ru; O to 2 Al", "the_last_copy's_wavenumbers_cm-1": "362 450 461 508 684 848", "structure_Å": "N 0.93 4.80 0.76; O 2.01 4.08 1.56; N 6.60 8.22 0.65; O 7.60 7.59 1.57; N 6.70 0.96 0.77; O 5.58 1.70 1.61; N -1.52 5.76 0.71; O -0.73 6.78 1.51; N 0.00 2.28 0.72; O -0.72 1.19 1.55; N 7.44 5.31 3.19; O 8.23 4.82 3.92; N 7.42 3.89 0.70; O 8.47 3.15 1.43; N 1.87 0.12 0.69; O 2.57 1.16 1.58; N 2.86 6.62 0.75; O 3.62 7.70 1.54; N 5.61 5.74 0.70; O 4.89 4.67 1.57; N 0.11 9.12 0.71; O 1.20 8.48 1.46"}}, {"copies": 12, "per_nm²": 11.2, "mean_of_all_copies_eV": {"rev-vdW-DF2": -2.55, "r²SCAN+rVV10": -2.53, "optB88-vdW": -2.66, "RPBE": -1.66}, "in_rev-vdW-DF2": {"copies_by_their_bonds": {"N to 2 Al and 1 Ru; O to 2 Al": 5, "N to 4 Al and 1 Ru; O to 2 Al": 5, "N to 1 Al": 2}, "bonds_to_the_slab_Å": {"N–Al": "1.85 to 2.49", "N–Ru": "2.03 to 2.11", "O–Al": "1.83 to 1.92"}, "to_the_nearest_other_copy_Å": "2.06 to 2.84", "mean_bader_charge_e": -1.94, "work_function_eV": 5.51, "moment_of_the_cell_μB": 0.63, "largest_move_of_a_slab_atom_Å": 1.23, "the_last_copy_is_bonded": "N to 1 Al", "the_last_copy's_wavenumbers_cm-1": "59 140 215 249 467 1700", "structure_Å": "N 0.11 9.13 0.71; O 1.20 8.48 1.46; N -0.02 2.33 0.74; O -0.73 1.20 1.55; N 5.62 5.74 0.70; O 4.90 4.67 1.57; N 1.86 0.13 0.69; O 2.56 1.17 1.57; N 2.87 6.64 0.75; O 3.62 7.72 1.54; N 6.70 0.96 0.75; O 5.58 1.71 1.60; N -1.51 5.71 0.72; O -0.72 6.78 1.48; N 6.60 8.22 0.65; O 7.62 7.59 1.56; N 7.41 3.89 0.68; O 8.40 3.12 1.45; N 0.96 4.80 0.76; O 2.05 4.08 1.56; N 7.48 5.34 3.18; O 8.31 4.84 3.87; N -0.65 4.21 3.17; O 0.00 3.80 4.06"}}, {"copies": 13, "per_nm²": 12.1, "mean_of_all_copies_eV": {"rev-vdW-DF2": -2.39, "r²SCAN+rVV10": -2.38, "optB88-vdW": -2.5, "RPBE": -1.53}, "in_rev-vdW-DF2": {"copies_by_their_bonds": {"N to 4 Al and 1 Ru; O to 2 Al": 6, "N to 1 Al": 3, "N to 2 Al and 1 Ru; O to 2 Al": 3, "N to 3 Al and 1 Ru; O to 2 Al": 1}, "bonds_to_the_slab_Å": {"N–Al": "1.88 to 2.50", "N–Ru": "2.01 to 2.09", "O–Al": "1.84 to 1.92"}, "to_the_nearest_other_copy_Å": "2.12 to 2.75", "mean_bader_charge_e": -1.81, "work_function_eV": 5.5, "moment_of_the_cell_μB": 0.25, "largest_move_of_a_slab_atom_Å": 1.21, "the_last_copy_is_bonded": "N to 4 Al and 1 Ru; O to 2 Al", "the_last_copy's_wavenumbers_cm-1": "327 405 482 485 631 683", "structure_Å": "N 7.49 6.09 3.20; O 8.40 5.62 3.80; N -0.12 2.41 0.69; O -0.84 1.35 1.57; N 2.77 6.74 0.69; O 3.48 7.82 1.54; N 0.93 8.55 0.67; O -0.06 9.38 1.41; N 8.25 3.41 0.64; O 7.17 3.99 1.42; N -0.83 4.35 3.08; O 0.06 4.73 3.79; N 6.59 1.05 0.76; O 5.51 1.80 1.57; N 1.23 6.40 3.18; O 1.94 6.77 4.03; N 0.87 4.90 0.73; O 1.98 4.16 1.50; N 1.75 0.23 0.71; O 2.41 1.31 1.56; N 5.51 5.86 0.72; O 4.74 4.82 1.57; N -1.61 5.83 0.71; O -0.92 6.93 1.51; N 7.42 7.73 0.76; O 6.33 8.47 1.55"}}], "denser_layers": "With 14 copies PET-MAD's relaxations left no such layer: two copies came within bonding distance (59 starts); a copy rose out of contact with the slab (5 starts). DFT didn't try that count. So the last row is where the search ended, and a real layer may saturate before or after it.", "lower_structures": ["In rev-vdW-DF2, with 4 in the cell, a start in which a copy broke up ended 6.60 eV a cell lower, so that layer is at best metastable.", "In rev-vdW-DF2, with 8 in the cell, a start in which a copy broke up ended 13.77 eV a cell lower, so that layer is at best metastable.", "In rev-vdW-DF2, with 9 in the cell, a start in which a copy broke up ended 13.02 eV a cell lower, so that layer is at best metastable.", "In rev-vdW-DF2, with 10 in the cell, a start in which a copy broke up ended 9.50 eV a cell lower, so that layer is at best metastable.", "In rev-vdW-DF2, with 11 in the cell, a start in which a copy broke up ended 3.67 eV a cell lower, so that layer is at best metastable.", "In rev-vdW-DF2, with 12 in the cell, a start in which a copy broke up ended 2.97 eV a cell lower, so that layer is at best metastable.", "In rev-vdW-DF2, with 13 in the cell, a start in which a copy broke up ended 1.97 eV a cell lower, so that layer is at best metastable."], "whether_the_methods_agree_on_further_copies": {"margin_eV": 0.05, "on_each_member's_sign": {"agree": 5, "disagree": 0}, "on_each_pair's_order": {"agree": 10, "disagree": 0}}, "doubts": ["Some of these results are doubtful; see the notes after them."], "notes_on_the_results": {"doubts": ["The layer of 13 had the program's warning on its electronic state: unconfirmed state.", "The layer of 6 has no energy. In DFT a copy broke up.", "With 10, 11, 12, 13 in the cell, atoms of the slab move by up to 1.2 Å, which the listed structures don't show. So those energies include a lifting of atoms or a rebuilding of the face, which wasn't searched for itself. They can lie several eV a cell above the lowest, so no further copy's energy is listed between such a row and the next."]}, "run_times": ["a search for a fragment's layers with the learned potential PET-MAD (112 atoms): 3,697 s on 16 vCPUs (AMD EPYC).", "anneals by molecular dynamics, and relaxations with a learned potential, and not DFT, 10 runs (86 to 110 atoms): 96 to 129 s each on one shared H100.", "relaxations with a learned potential, and not DFT, 10 runs (86 to 110 atoms): 1 to 2 s each on one shared H100.", "rev-vdW-DF2 relaxation of a slab in our DFT code, 44 runs (84 to 110 atoms): 28 to 848 s each on 16 vCPUs (AMD EPYC).", "rev-vdW-DF2 single point on a slab in our DFT code, with a search for lower electronic states, 11 runs (84 to 110 atoms): 19 to 1,192 s each on 16 vCPUs (AMD EPYC).", "r²SCAN+rVV10 single point on a slab in our DFT code, with a search for lower electronic states, 7 runs (84 to 104 atoms): 89 to 219 s each on 16 vCPUs (AMD EPYC).", "optB88-vdW single point on a slab in our DFT code, with a search for lower electronic states, 7 runs (84 to 104 atoms): 42 to 69 s each on 16 vCPUs (AMD EPYC).", "RPBE single point on a slab in our DFT code, with a search for lower electronic states, 7 runs (84 to 104 atoms): 21 to 47 s each on 16 vCPUs (AMD EPYC).", "rev-vdW-DF2 force constants of an adsorbate by finite differences in our DFT code, 9 runs (86 to 110 atoms): 187 to 277 s each on 16 vCPUs (AMD EPYC).", "rev-vdW-DF2 single point on a slab in our DFT code, with a search for lower electronic states (106 atoms): 236 s on 32 vCPUs (AMD EPYC).", "r²SCAN+rVV10 single point on a slab in our DFT code, with a search for lower electronic states, 3 runs (106 to 110 atoms): 1,034 to 1,598 s each on 32 vCPUs (AMD EPYC).", "optB88-vdW single point on a slab in our DFT code, with a search for lower electronic states, 3 runs (106 to 110 atoms): 199 to 270 s each on 32 vCPUs (AMD EPYC).", "RPBE single point on a slab in our DFT code, with a search for lower electronic states, 3 runs (106 to 110 atoms): 117 to 251 s each on 32 vCPUs (AMD EPYC)."]}